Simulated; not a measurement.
{"formula": "NaSbBr2Cl4", "space_group": "P4_2/m", "property": "orbital make-up of the electronic states", "method": {"name": "r²SCAN+rVV10, with Löwdin's projections of the states", "program": "our DFT code", "known_error": "In our tests on 61 crystals, our DFT code and VASP agreed within 0.05 eV on a centre and 1 point on a share nine times in ten, but another choice of orbitals often changes a share by 10 to 60% of itself, and typically moves a centre by 0.1 eV, or by 0.3 for an early metal's d and 0.7 for a metal's p."}, "notes": ["Our DFT code projects the states on free atoms' orbitals, made orthogonal by Löwdin's method, and our own script averages over energy, so counts and shares are approximate.", "A shell's centre is the mean energy of the middle 80% of its filled states, over all its element's atoms, and its marks are the means around their 10% and 90% points. Its count includes its share of the bonds, so a formally empty shell has one too.", "Energies are from the valence-band top, and states are counted down to −17 eV. A shell may have gaps between its marks, so its centre is a mean and needn't be a level. Weight in a distant band can pull a mark far out, and the centre too.", "The shares of the highest filled and the lowest empty state are means over any states that are degenerate with them. Those within 0.3 eV can differ, since a flatter band nearby can outweigh that state.", "The rest of the states lies in shells that aren't named, such as most elements' outer s, or in no orbital, as between the atoms. Most metals' empty p shells aren't projected on, so their neighbours' counts and shares take in part of that weight.", "These states are calculated without spin–orbit coupling, which would split Br 4p and Sb 5p.", "The remaining notes are on the crystal's structure and ground state.", "The gap of a halide in r²SCAN+rVV10 is typically 25 to 35% too narrow, by our tests."], "values": {"filled_shells": {"Sb 5s": {"electrons_per_atom": 1.3, "centre_eV": -9.98, "lower_mark_eV": -15.3, "upper_mark_eV": -8.1}, "Sb 5p": {"electrons_per_atom": 2.2, "centre_eV": null, "lower_mark_eV": null, "upper_mark_eV": -3.7}, "Br 4p": {"electrons_per_atom": 5.3, "centre_eV": -1.06, "lower_mark_eV": -3.4, "upper_mark_eV": -0.1}, "Cl 3p": {"electrons_per_atom": 5.4, "centre_eV": -1.7, "lower_mark_eV": -4.0, "upper_mark_eV": -0.5}}, "shares_within_0.3_eV_of_the_valence_band_top_percent": {"Br 4p": 67, "Cl 3p": 33, "the rest": 1}, "shares_within_0.3_eV_of_the_conduction_band_bottom_percent": {"Cl 3p": 41, "Sb 5s": 31, "Br 4p": 24, "the rest": 3}, "shares_of_the_highest_filled_state_percent": {"Br 4p": 76, "Cl 3p": 23}, "shares_of_the_lowest_empty_state_percent": {"Cl 3p": 38, "Sb 5s": 31, "Br 4p": 22, "the rest": 8}}, "structure": {"cell": {"a": 6.379, "c": 10.798}, "sites": [["Na", "2e", 0, 0, 0.25], ["Sb", "2c", 0, 0.5, 0], ["Br", "4j", 0.2381, 0.1785, 0], ["Cl", "8k", 0.2182, 0.6532, 0.1576]], "relaxed_in": "r²SCAN+rVV10", "starting_structure": "a calculated one, made by putting other elements into a structure from the Materials Project or the Crystallography Open Database and relaxing it with the learned potential PET-OMat"}, "ground_state": {"method": "r²SCAN+rVV10", "program": "our DFT code", "energy_above_hull_meV_per_atom": 0, "magnetic_order": "none"}, "notes_on_the_results": {"notes": ["Part of Sb 5p lies far down, among the s bands, which pull its lower mark down to −14.3 eV, and can pull its centre too, which comes out at −6.66 eV, so neither is given as a value."]}, "run_times": {"this_property": ["Our DFT code, r²SCAN+rVV10 single point with density of states (16 atoms, 48 k-points, 486-point k-mesh for the density of states): 14 s on 16 vCPUs (AMD EPYC)."]}}